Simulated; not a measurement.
{"formula": "Sr2H3I", "space_group": "P-3m1", "property": "effective masses", "method": {"name": "r²SCAN without spin–orbit coupling or phonons, as the bare bands' conductivity masses, averaged over each edge's carriers at 300 K", "program": "The DFT code and BoltzTraP2 26.3.1", "known_error": "In our tests against HSE06 with spin–orbit coupling, r²SCAN's mean masses were 8% off for the electrons of 12 semiconductors and 13% off for the holes of nine, which were mostly too light."}, "notes": ["A carrier's mass is the harmonic mean over directions.", "The distance to the next band is the least at one k-point, among the states within 0.1 eV of the edge.", "Coordinates of k are in the reciprocal axes of the conventional cell.", "The remaining notes are on the crystal's structure and ground state.", "The gap in r²SCAN is typically 20 to 30% too narrow, by our tests."], "values": {"electron_mass_mₑ": 0.64, "electron_masses_by_direction_mₑ": {"in the ab plane": 0.85, "along c": 0.43}, "electron_density_of_states_mass_mₑ": 3.3, "effective_density_of_conduction_states_at_300_K_per_cm3": 1.5e+20, "conduction_bottom_at": "near k = (0.17, 0.17, 0.5)", "distance_to_the_next_conduction_band_eV": 0.0, "hole_mass_mₑ": 0.41, "hole_masses_by_direction_mₑ": {"in the ab plane": 0.28, "along c": 5.9}, "hole_density_of_states_mass_mₑ": 0.66, "effective_density_of_valence_states_at_300_K_per_cm3": 1.3e+19, "valence_top_at": "A", "distance_to_the_next_valence_band_eV": 2.33}, "structure": {"cell": {"a": 4.237, "c": 7.672}, "sites": [["Sr", "2d", "1/3", "2/3", 0.1785], ["H", "1a", 0, 0, 0], ["H", "2d", "1/3", "2/3", 0.8568], ["I", "1b", 0, 0, 0.5]], "relaxed_in": "r²SCAN", "starting_structure": "a calculated one from the Materials Project"}, "ground_state": {"method": "r²SCAN", "program": "dft", "energy_above_hull_meV_per_atom": 2, "magnetic_order": "none"}, "run_times": {"this_property": ["r²SCAN single point with band energies, 6 runs (6 atoms, 81 k-points): from 3 s (bands at 46 k-points) to 14 s (bands at 256 k-points) on 4 vCPUs (AMD EPYC), summing to 51 s.", "BoltzTraP2, band interpolation and Boltzmann transport (6 atoms, 3 bands, 624 irreducible k-points): 47 s on 4 vCPUs (Intel Xeon).", "Together these used 6.5 vCPU-minutes."]}}